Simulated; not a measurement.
{"formula": "Tl2CeInCl6", "space_group": "P2_1/c", "property": "orbital make-up of the electronic states", "method": {"name": "r²SCAN+U (U = 1 eV on Ce), with Löwdin's projections of the states", "program": "dft", "known_error": "We haven't tested it with a U on an f shell, and without a U another choice of orbitals often changes a share by 10 to 60% of itself, and typically moves a centre by 0.1 eV, or by 0.3 for an early metal's d and 0.7 for a metal's p."}, "notes": ["The DFT code projects the states on free atoms' orbitals, made orthogonal by Löwdin's method, and our own script averages over energy, so counts and shares are approximate.", "A shell's centre is the mean energy of the middle 80% of its filled states, over all its element's atoms, and its marks are the means around their 10% and 90% points. Its count includes its share of the bonds, so a formally empty shell has one too.", "Energies are from the valence-band top, and states are counted down to −12 eV, or −17 for Tl 6s, Tl 6p, Ce 5d, In 5s, In 5p and Cl 3p. A shell may have gaps between its marks, so its centre is a mean and needn't be a level. Weight in a distant band can pull a mark far out, and the centre too.", "The U lowers the filled states of the shell that it acts on and raises the empty ones, so these figures depend on its size.", "The shares of the highest filled and the lowest empty state are means over any states that are degenerate with them. Those within 0.3 eV can differ, since a flatter band nearby can outweigh that state.", "The rest of the states lies in shells that aren't named, such as most elements' outer s, or in no orbital, as between the atoms. Most metals' empty p shells aren't projected on, so their neighbours' counts and shares take in part of that weight.", "The d shell of Ce is wide enough to take in part of the neighbours' states, so its weight in the filled states can be too high.", "These states are calculated without spin–orbit coupling, which would split Ce 4f, In 5p and Tl 6p.", "The remaining notes are on the crystal's structure and ground state.", "In our tests on UO₂, CeO₂ and CeF₃, the gap in r²SCAN+U was about 1 to 3 eV too narrow (against the measured gaps in Chen and Kaltsoyannis, J. Phys. Chem. C 126, 11426, 2022; Lukens et al., Chemical Science, 2023; and Itoh et al., Journal of Luminescence, 2009).", "r²SCAN+U can choose the wrong magnetic order, or give one to a crystal that really has none."], "caution": "The crystal's structure or ground state is in some doubt; see the notes after the results.", "values": {"filled_shells": {"Tl 6s": {"electrons_per_atom": 1.9, "centre_eV": -4.28, "lower_mark_eV": -5.5, "upper_mark_eV": -1.8}, "Tl 6p": {"electrons_per_atom": 0.7, "centre_eV": null, "lower_mark_eV": null, "upper_mark_eV": -2.6}, "Ce 5d": {"electrons_per_atom": 1.5, "centre_eV": null, "lower_mark_eV": null, "upper_mark_eV": -2.4}, "Ce 4f": {"electrons_per_atom": 1.2, "centre_eV": -0.17, "lower_mark_eV": -2.4, "upper_mark_eV": 0.0}, "In 5s": {"electrons_per_atom": 1.9, "centre_eV": -2.45, "lower_mark_eV": -4.8, "upper_mark_eV": -0.8}, "In 5p": {"electrons_per_atom": 0.7, "centre_eV": null, "lower_mark_eV": null, "upper_mark_eV": -2.8}, "Cl 3p": {"electrons_per_atom": 5.4, "centre_eV": -3.02, "lower_mark_eV": -4.2, "upper_mark_eV": -2.2}}, "shares_within_0.3_eV_of_the_valence_band_top_percent": {"Ce 4f": 100}, "shares_within_0.3_eV_of_the_conduction_band_bottom_percent": {"Ce 4f": 95, "Cl 3p": 3, "In 5p": 1, "the rest": 1}, "shares_of_the_highest_filled_state_percent": {"Ce 4f": 100}, "shares_of_the_lowest_empty_state_percent": {"Ce 4f": 93, "In 5p": 3, "Cl 3p": 2, "Tl 6p": 1, "the rest": 1}, "other_spins_edge_below_the_valence_band_top_eV": 0.73, "other_spins_edge_above_the_conduction_band_bottom_eV": 0.66, "top_and_bottom_have_opposite_spins": false}, "structure": {"cell": {"a": 7.411, "b": 8.334, "c": 12.504, "beta": 121.07}, "sites": [["Tl", "4e", 0.2991, 0.0816, 0.7622], ["Ce", "2a", 0, 0, 0], ["In", "2d", 0.5, 0, 0.5], ["Cl", "4e", 0.0913, 0.0666, 0.2398], ["Cl", "4e", 0.2394, 0.7221, 0.0805], ["Cl", "4e", 0.3581, 0.1642, 0.0454]], "relaxed_in": "r²SCAN+U (U = 1 eV on Ce)", "starting_structure": "a calculated one from the Alexandria database"}, "ground_state": {"method": "r²SCAN+U", "program": "dft", "energy_above_hull_meV_per_atom": 45, "magnetic_order": "ferromagnetic", "kind_of_order_is_decided_in_this_method": false}, "notes_on_the_results": {"notes": ["Part of Tl 6p lies far down, among the s bands, which pull its lower mark down to −15.1 eV, and can pull its centre too, which comes out at −4.98 eV, so neither is given as a value.", "Part of Ce 5d lies far down, among the s bands, which pull its lower mark down to −15.3 eV, and can pull its centre too, which comes out at −5.11 eV, so neither is given as a value.", "Part of In 5p lies far down, among the s bands, which pull its lower mark down to −15.1 eV, and can pull its centre too, which comes out at −5.36 eV, so neither is given as a value.", "The remaining notes are on the crystal's structure and ground state.", "The magnetic order is undecided, since the lowest states are too close to rank with confidence. The spins lie 7.4 Å or more apart and hardly couple, so they would be paramagnetic at all but the lowest temperatures.", "The electrons with a U may settle in several states, and this is the lowest that a search found in this cell."]}, "run_times": {"this_property": ["r²SCAN+U single point with density of states (20 atoms, 36 k-points, 336-point k-mesh for the density of states, spin-polarised): 3.4 min on 16 vCPUs (Intel Xeon)."]}}